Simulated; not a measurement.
{"formula": "EuIn2Se2S2", "space_group": "Cccm", "property": "magnetic ordering temperature, exchange couplings and magnons", "method": {"name": "r²SCAN+U (U = 5.4 eV on Eu) linear response, with a classical Monte Carlo", "program": "The DFT code and UppASD 6.0.2", "known_error": "It gave 0.5 to 2.9 times the measured one, and came within a quarter for none."}, "notes": ["These values belong to the calculated collinear order, which may well not be the real one, and another order would have others.", "The spins are turned slightly, with all the electrons free to relax, and the energy is mapped on E = −Σ J e·e over pairs of unit vectors, so a positive J favours parallel spins.", "The model leaves out anisotropy, which can hold a collinear order against a small gain.", "The Curie–Weiss temperature is much rougher than an ordering temperature, and can have the wrong sign where couplings compete.", "A coupling's neighbours are the number of such pairs that an atom of its first site has, on average.", "With the same couplings, quantum spins S would have mean-field and Curie–Weiss temperatures (S + 1)/S times as large as these classical ones.", "The model leaves out the spins' dipolar energy, which matters where they order at a few kelvin.", "With a U the couplings and magnons may still be too strong. Classical spins order too low, which can hide that in the temperature.", "The remaining notes are on the crystal's structure and ground state.", "r²SCAN can make the volume of a compound of divalent Eu 5% too small.", "r²SCAN puts europium's filled 4f states too high, so the real gap may be much wider than r²SCAN's.", "r²SCAN+rVV10 can choose the wrong magnetic order, or give one to a crystal that really has none."], "caution": "Some of these results are doubtful; see the notes after them.", "structure": {"cell": {"a": 6.675, "b": 10.453, "c": 10.636}, "sites": [["Eu", "4a", 0, 0, 0.25], ["In", "8l", 0.0025, 0.2792, 0], ["Se", "8k", 0.25, 0.25, 0.3154], ["S", "8l", 0.2123, 0.0732, 0]], "relaxed_in": "r²SCAN+rVV10", "starting_structure": "a calculated one, made by putting other elements into a structure from the Materials Project or the Crystallography Open Database and relaxing it with the learned potential PET-OMat"}, "values": {"neel_temperature_K": null, "mean_field_temperature_K": null, "curie_weiss_temperature_K": -5.7, "model_keeps_the_order": false, "magnon_bandwidth_meV": null, "mean_spins_with_what_they_induce_μB": {"Eu": 7.0}, "chief_couplings": [{"pair": "Eu–Eu", "distance_Å": 5.32, "neighbours": 2, "spins": "opposed", "J_meV": 0.02}, {"pair": "Eu–Eu", "distance_Å": 6.2, "neighbours": 4, "spins": "opposed", "J_meV": -0.36}, {"pair": "Eu–Eu", "distance_Å": 6.68, "neighbours": 2, "spins": "parallel", "J_meV": -0.01}]}, "ground_state": {"method": "r²SCAN+rVV10", "program": "dft", "energy_above_hull_meV_per_atom": 10, "magnetic_order": "antiferromagnetic"}, "notes_on_the_results": {"notes": ["Europium's couplings are weak, so they can be sensitive to the PAW data, to the U, and to the orbitals on which that acts, which here are orthogonalised pseudo-atomic ones.", "In this calculation it is an insulator.", "All of one atom's couplings add up to: Eu +1.32 meV. In such a sum each counts as positive where it favours this order. The model fades them out between 7 and 14 Å, and each sum is of the faded ones, though the chief couplings are given whole. In the model, parallel spins lie 1.4 meV per spin above this order, with the structure held.", "Cooled in UppASD, the model ends in another collinear order, 0.10 meV per spin below this order. That gain is 13.4% of the cooled state's energy. In that state the Eu–Eu pairs at 5.32 Å that are opposed in this order have a mean cosine of +1.00, and the Eu–Eu pairs at 8.17 Å that are parallel in this order have a mean cosine of −1.00.", "In a classical Monte Carlo (UppASD) the cooled state orders at 3.7 K, against 5.9 K in mean field. Since that state isn't the collinear order that was calculated, neither of its temperatures is given as a value.", "The response is on a k-mesh of 45 points, with a smearing of 0.05 eV."]}, "run_times": {"this_property": ["r²SCAN+U single point (28 atoms, 24 k-points, spin-polarised, light settings): 21 s on 16 vCPUs (Intel Xeon).", "r²SCAN+U single point with exchange couplings (28 atoms, 45 k-points, spin-polarised): 12 min on 16 vCPUs (Intel Xeon).", "UppASD, classical Heisenberg Monte Carlo temperature scan with the model's ground state (4 spins and 132 couplings per cell, supercells of some thousands of spins): 2.1 min on 2 vCPUs (AMD EPYC).", "Together these used 3.4 vCPU-hours."]}}